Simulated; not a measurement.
{"formula": "NdVO4", "space_group": "I4_1/amd", "property": "an insulator's quasiparticle gap, as photoemission measures it", "method": {"name": "G₀W₀, starting from the crystal as relaxed in r²SCAN", "program": "dft", "settings": {"start": "r²SCAN"}, "as_run": ["G₀W₀ from r²SCAN, by the DFT code, on the structure that r²SCAN relaxed in the DFT code, with the screening's full dependence on frequency and without spin–orbit coupling or phonons."], "by_quantity": ["band gap, least direct gap: G₀W₀ from r²SCAN"], "in_general": "One step of many-body perturbation theory corrects a starting functional's band edges for screened exchange and correlation. Excitons, phonons and spin–orbit coupling, which usually lower absorption edges, are left out. Started from r²SCAN it averaged 0.1 eV above 24 simple solids' measured gaps, and started from HSE06 0.3, scattering by 0.2. Those tests extrapolated the basis, where this calculation takes the DFT code's correction for it, and their errors needn't hold where compact d or f levels form a band edge. The DFT code calculates the quasiparticle levels. Our own scripts extrapolate them in k-points, apply the DFT code's correction for the incomplete basis, interpolate the corrections onto the crystal's denser bands, and for heavy atoms may estimate spin–orbit coupling from its effect in r²SCAN.", "caveats": ["Our PAW files hold the 4f electrons of Nd in the core, as those of a trivalent ion, so its 4f moments and levels are left out unless a method treats that shell by name."]}, "notes": ["G₀W₀ from r²SCAN, by the DFT code, on the structure that r²SCAN relaxed in the DFT code, with the screening's full dependence on frequency and without spin–orbit coupling or phonons."], "caution": "Some of these results are doubtful; see the notes after them.", "structure": {"origin_choice": 2, "cell": {"a": 7.362, "c": 6.437}, "sites": [["Nd", "4a", 0, 0.75, 0.125], ["V", "4b", 0, 0.25, 0.375], ["O", "16h", 0, 0.0708, 0.2062]], "relaxed_in": "r²SCAN", "starting_structure": "a measured one from the Crystallography Open Database"}, "values": {"band_gap_by_G₀W₀_from_r²SCAN_in_eV": 4.95, "least_direct_gap_by_G₀W₀_from_r²SCAN_in_eV": 4.95, "excess_of_the_least_direct_gap_over_the_band_gap_by_G₀W₀_from_r²SCAN_in_eV": 0}, "notes_on_the_results": {"notes": ["Band gap by G₀W₀: 4.95 eV, direct, at Γ. Other k-points, in another valley or along a flat band, lie so near an edge in energy that whether the gap is direct is too close to tell. Taken at face value, the valence band is 0.02 eV lower at a point near k = (0, 0, 0.29) than at Γ. Here k is in the reciprocal axes of the conventional cell.", "In r²SCAN, G₀W₀'s two edge states lie 3.38 eV apart. With bare exact exchange in place of r²SCAN's exchange and correlation they would lie 15.2 eV apart, so screening takes back 10.2 eV. The quasiparticles' weights Z are 0.75 at the top and 0.77 at the bottom.", "Convergence: 64 k-points, with the screening and the empty bands cut off at 100 eV, give an unconverged 5.22 eV between the final edge states. Extrapolating the mesh, from 32 and 64 points, changes that by 0.00 eV. The DFT code's own correction for the incomplete basis, taken from two further runs on that finer mesh, one without it and one with it and with the program's own choice of bands and screening cutoff, changes those states' separation by −0.26 eV. The numerical error is about ±0.25 eV, mostly from the basis. That error's share from the basis isn't measured for this crystal, but is taken as 40% of the correction, and at least 0.25 eV.", "The compact d levels of V converge very slowly with the basis in GW, so where they form a band edge, the gap rests on the DFT code's correction for that basis, and may be off by a few tenths of an eV. But its accuracy isn't established for V, where the error may be larger. The 4f electrons of Nd are held in the core, so this is the gap between the other bands, and any 4f level inside it is missed."], "on_the_method": {"caveats": ["The compact d levels of V converge very slowly with the basis in GW, so where they form a band edge, the gap rests on the DFT code's correction for that basis, and may be off by a few tenths of an eV. But its accuracy isn't established for V, where the error may be larger.", "The numerical error is about ±0.25 eV, mostly from the basis. That error's share from the basis isn't measured for this crystal, but is taken as 40% of the correction, and at least 0.25 eV."], "uncertainty_of_the_calculation": {"band gap": "0.25 eV"}}}, "run_times": {"this_calculation": ["G₀W₀@r²SCAN quasiparticle energies with their ground state (12 atoms, 32 k-points, 444 bands, 100 eV screening cutoff): 6.8 min on 4 vCPUs (Intel Xeon).", "G₀W₀@r²SCAN quasiparticle energies with their ground state (12 atoms, 4×4×4 k-mesh, 444 bands, 100 eV screening cutoff): 3.8 min on 16 vCPUs (AMD EPYC).", "G₀W₀@r²SCAN quasiparticle energies without the basis correction, with their ground state (12 atoms, 4×4×4 k-mesh, 444 bands, 100 eV screening cutoff): 50 s on 4 vCPUs (Intel Xeon).", "G₀W₀@r²SCAN quasiparticle energies with the basis correction, with their ground state (12 atoms, 4×4×4 k-mesh, 316 bands, 100 eV screening cutoff): 51 s on 4 vCPUs (Intel Xeon).", "r²SCAN single point with band energies (12 atoms, 45 k-points, bands at 10 k-points): 3 s on 4 vCPUs (AMD EPYC).", "Together these used 94 vCPU-minutes."]}}